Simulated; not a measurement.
{"formula": "Ba5Cr5O14", "space_group": "C2/m", "property": "infrared spectrum", "method": {"name": "PBEsol+U (U = 2.8 eV on Cr), from the harmonic vibrations at Γ and the Born charges", "program": "dft", "known_error": "In our tests of r²SCAN on 200 measured infrared and Raman lines of 41 crystals, half of the frequencies were within 1.6% and nine in ten within 7%, soft ones worst, but no intensity was compared with a measurement; none of those tests was on a magnet or was in PBEsol+U."}, "notes": ["By symmetry, the optical modes are 20Ag + 13Bg, seen in Raman spectra alone; and 14Au + 22Bu, seen in infrared spectra alone.", "Only a few kinds of bond are examined in naming a mode's motion, so it may also stretch others.", "The lines are at their harmonic, transverse frequencies, and a negative one is imaginary. Stability away from Γ wasn't calculated. Intensities are areas, averaged over directions and for a mole of the formula as it's written. A relative one has the largest as 100, and is null where symmetry forbids the line. Brackets give the direction of the field that is absorbed. Only the main shares of the kinetic energy are given.", "The remaining notes are on the crystal's structure and ground state.", "In our tests on oxides, the gap in r²SCAN with a U missed measured ones by 0.5 eV on average, and was about as often too wide as too narrow.", "r²SCAN+U can choose the wrong magnetic order, or give one to a crystal that really has none.", "With a U, an order of the d orbitals can distort a crystal far more than it really does."], "caution": "Some of these results are doubtful; see the notes after them.", "structure": {"cell": {"a": 9.958, "b": 5.726, "c": 11.945, "beta": 90.3}, "sites": [["Ba", "2a", 0, 0, 0], ["Ba", "4i", 0.332, 0, 0.5781], ["Ba", "4i", 0.3346, 0, 0.2304], ["Cr", "2c", 0, 0, 0.5], ["Cr", "4i", 0.0038, 0, 0.2899], ["Cr", "4i", 0.332, 0, 0.8665], ["O", "4i", 0.1529, 0, 0.3972], ["O", "4i", 0.1658, 0, 0.8064], ["O", "4i", 0.3324, 0, 0.008], ["O", "8j", 0.0723, 0.2241, 0.6004], ["O", "8j", 0.0842, 0.2498, 0.1918]], "relaxed_in": "r²SCAN+U (U = 1 eV on Cr)", "starting_structure": "a calculated one from the Materials Project"}, "values": {"infrared_active_lines": 36, "strongest_line_cm-1": null}, "ground_state": {"method": "r²SCAN+U", "program": "dft", "energy_above_hull_meV_per_atom": 0, "magnetic_order": "ferrimagnetic"}, "notes_on_the_results": {"notes": ["In r²SCAN+U the gap is under 0.3 eV, so the crystal was relaxed again in PBEsol+U, with a U of 2.8 eV on Cr. These results are for that crystal, and the structure that is given is the one from which it began. The new cell is 2.3% smaller, and its gap on the k-mesh is 0.10 eV. In PBEsol+U the gap is only 0.10 eV, just under our limit of 0.1 eV, below which the response to a field may not be converged. So the spectrum's numbers are only as calculated, and the instability is unsure too. None but the number of lines counts as a value.", "The second strongest line, at 674 cm⁻¹, is 83% as strong as the strongest, so a small error could make them change places.", "The Born charges, as means over directions and each element's atoms, are 3.00 for Ba, 3.68 for Cr and −2.38 for O. A line's dipole needn't follow from the mean Born charges, since their principal values run from 2.12 to 3.87 for Ba, from 2.80 to 5.35 for Cr and from −5.39 to −1.18 for O.", "An imaginary frequency means that in PBEsol+U the crystal would distort along that vibration. Moving the atoms along the vibration at 46i cm⁻¹ would lower the space group to Cm.", "The highest longitudinal wave lies at 882 cm⁻¹.", "The remaining notes are on the crystal's structure and ground state.", "The crystal's structure is within 0.1 Å of space group P-3m1.", "The crystal's relaxation began in space group P-3m1 with 24 atoms in the primitive cell, and didn't keep that symmetry."]}, "run_times": {"this_property": ["PBEsol+U single point, 14 runs (24 atoms, spin-polarised): from 14 s (16 k-points, light settings) to 82 s (30 k-points) on 4 vCPUs (AMD EPYC), summing to 7.7 min.", "PBEsol+U single point (24 atoms, 128 k-points, spin-polarised): 30 s on 16 vCPUs (AMD EPYC).", "PBEsol+U search for the lowest filling of the orbitals, 2 runs (24 atoms, 9 k-points, spin-polarised, light settings): 18 to 68 s each on 4 vCPUs (AMD EPYC).", "PBEsol+U relaxation, 2 runs (24 atoms, spin-polarised): 27 s (120 k-points, 2 steps) and 33 s (50 k-points, 8 steps) on 16 vCPUs (AMD EPYC).", "PBEsol+U single point with band energies, 2 runs (24 atoms, 120 k-points, spin-polarised): 24 s (bands at 13 k-points) and 42 s (bands at 126 k-points) on 16 vCPUs (AMD EPYC).", "PBEsol+U DFPT Γ-point phonons, permittivity and Born charges with their ground state (24 atoms, 120 k-points, further k-points of its own for the field's response, spin-polarised): 9.3 min on 16 vCPUs (AMD EPYC).", "Together these used 3.8 vCPU-hours."]}}